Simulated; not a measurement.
{"formula": "ZnS", "space_group": "P6_3mc", "property": "point defect", "of": {"defect": "Fe on Zn's site"}, "method": {"name": "r²SCAN supercell at one k-point, searched from several starting structures in PBEsol, corrected for its size, and set against HSE06's band edges, with the energies of the states that are stable or nearly so from a larger supercell of 96 atoms", "program": "VASP 6.6.1, with our DFT code for the band edges and the permittivity, and pydefect 0.10.1 for the correction", "known_error": "Twenty-nine levels of Ti to Cu, nearly all in tetrahedral semiconductors, were 0.2 eV from measured ones on average, but both in gaps of over 3.5 eV were 0.8 too high; formation energies were 0.5 eV off for Schottky and Frenkel pairs, nearly all in halides, and a like calculation of neutral oxygen vacancies was 0.8 eV off; those tests had no larger supercell."}, "notes": ["Charges from +4 to −2 were calculated, in a supercell of 48 atoms whose images lie 9.8 Å apart. There, at one mean-value k-point, away from Γ, VASP relaxed 39 defect structures with PBEsol, and then, with r²SCAN, the best at each charge that the defect held. A relaxation stops, often at its first step in the second functional, once it is predicted to gain under 4 meV more in the first or 8 meV in the second, and that gain is counted. One that runs out of steps may have up to 50 meV left. The size correction (after Kumagai and Oba) uses a static permittivity of 8.2 to 8.8 by axis.", "Where Fe has a partly filled d or f shell, its levels are less sure, since r²SCAN misplaces such a shell.", "An electron that might trap itself beside it wasn't sought. Only the nearest neighbours are listed, so longer bonds may be left out. HSE06 often makes so wide a gap too narrow, by a few tenths of an eV or, in the widest, by over 2 eV, so levels may lie further from one edge or both than is given, and one just inside the true gap may be missed. The edges' error also passes into the formation energies of charged states, and of those with a shallow or localised carrier.", "The remaining notes are on the crystal's structure and ground state.", "The gap in r²SCAN is typically 20 to 30% too narrow, by our tests."], "caution": "Some of these results are doubtful; see the notes after them.", "structure": {"cell": {"a": 3.806, "c": 6.245}, "sites": [["Zn", "2b", "1/3", "2/3", 0], ["S", "2b", "1/3", "2/3", 0.3743]], "relaxed_in": "r²SCAN", "starting_structure": "a measured one from the Crystallography Open Database"}, "values": {"host_band_gap_eV": 3.44, "stable_charges": [1, 0, -1], "transition_levels": [{"charges": "+1/0", "above_valence_band_eV": 1.08, "below_conduction_band_eV": 2.36}, {"charges": "0/-1", "above_valence_band_eV": 2.9, "below_conduction_band_eV": 0.54}], "formation_energy_with_fermi_level_at_valence_band_top_eV": {"+1": -0.8, "0": 0.28, "-1": 3.17}, "formation_energy_with_fermi_level_in_mid_gap_eV": 0.28, "growth_for_these_energies": {"favours_the_defect": "most", "chemical_potentials_from_elements_at_0_K_eV": {"Fe": 0.0, "Zn": -0.86}, "in_equilibrium_with": ["solid FeS from the Materials Project"]}, "unpaired_electrons": {"+1": 5, "0": 4, "-1": 3}, "capture_of_a_carrier": {"charge_before": 1, "captures": "electron", "zero_phonon_line_eV": 2.36, "relaxation_energy_eV": 0.26, "mean_phonon_energy_meV": 33, "huang_rhys_factor": 7.7, "classical_barrier_to_nonradiative_capture_eV": 4.27, "emission_peak_if_radiative_eV": 2.1, "emission_width_at_300_K_eV": 0.29}}, "measured": ["Measured on ZnS (phase not stated): defect level above the valence band 2.01 eV (for Fe, donor (0/+), substitutional on cation site).", "Measured on ZnS (phase not stated): defect level above the valence band 1.75 eV (for Fe, single donor (0/+))."], "ground_state": {"method": "r²SCAN", "program": "our DFT code", "energy_above_hull_meV_per_atom": 0, "magnetic_order": "none"}, "notes_on_the_results": {"notes": ["Aligned by the mean electrostatic potential, HSE06's valence-band top lies 0.46 eV below r²SCAN's, and its conduction-band bottom 0.20 eV above r²SCAN's, whose gap is 2.78 eV with the supercell's settings. Unless it is said below, a deep level stays put while those edges move, so its depth changes by that edge's shift.", "With r²SCAN, VASP also relaxed the states that are stable or nearly so in a larger supercell, of 96 atoms whose images lie 12.5 Å apart, and corrected them likewise. That changed their energies by +0.01 eV at +1, 0.00 eV at 0 and −0.01 eV at −1. The results include those changes, while the structures, the relaxation that follows a capture and any other state's energy are the first cell's. Counting from the valence-band top, the first cell alone gave (+1/0) at 1.09 eV; (0/−1) at 2.90 eV.", "At a charge of 0, with four unpaired electrons and 93% of the atoms' spin on one Fe, it has 4 S at 2.35 Å, where Zn had 4 S at 2.33 Å. At a charge of −1, with three unpaired electrons and 98% of the atoms' spin on one Fe, it has 4 S at 2.32 to 2.34 Å, where Zn had 4 S at 2.33 Å. At a charge of +1, with five unpaired electrons and 84% of the atoms' spin on one Fe, it has 4 S at 2.30 Å, where Zn had 4 S at 2.33 Å.", "At a charge of +1 the defect can capture an electron from the conduction-band bottom, which frees 2.36 eV. The atoms then move, by 1.2 amu^½ Å in mass-weighted distance, and give 0.26 eV to phonons, so the emission peaks at 2.10 eV. Of that relaxation, 0.12 eV is the correction for the cell's size, mostly for the ions' polarisation beyond it. The motion and its forces are only those within the cell. By the forces that set off that motion, the phonons' mean energy is 33 meV, and so the Huang–Rhys factor is 7.7. That makes the band 0.22 eV wide at half its height in the cold, and 0.29 eV at 300 K. The two states' parabolas cross 4.3 eV up, which is the classical barrier to capture without light. Any error in HSE06's gap passes into these energies. Stiff modes rule the phonons' mean energy, so the Huang–Rhys factor is a lower bound. This isn't the light of a transition within Fe's own d or f shells, which wasn't calculated. In our tests in GaN, this method's emission peaks were 0.15 to 0.9 eV too low.", "These numbers aren't settled, and are only for information. With the Fermi level at the valence-band top, the formation energy came out at 1.74 eV at a charge of +3.", "With the Fermi level at the valence-band top, the formation energy is 1.06 eV at a charge of +2. By these runs that charge is never stable, and in a larger cell the defect may not keep it.", "With the Fermi level less than 0.80 eV above the valence-band top, or less than 0.26 eV below the conduction-band bottom, its energy is below zero, so it would form until it had pushed the Fermi level back.", "Another form of this crystal is 3 meV per atom lower, so this one may be unstable to a distortion that this supercell can't hold."]}, "run_times": {"this_property": ["Our DFT code, r²SCAN single point (4 atoms, 144 k-points): 4 s on 4 vCPUs (Intel Xeon 6975P-C).", "Our DFT code, HSE06 single point (4 atoms, 144 k-points): 5 s on 16 vCPUs (AMD EPYC).", "Our DFT code, r²SCAN single point with band energies (4 atoms, 320 k-points, bands at 4 k-points): 2 s on 4 vCPUs (AMD EPYC 9R45).", "Our DFT code, r²SCAN DFPT Γ-point phonons, permittivity and Born charges with their ground state (4 atoms, 245 k-points, further k-points of its own for the field's response): 39 s on 4 vCPUs (Intel Xeon Platinum 8488C).", "pydefect, finite-size charge corrections, 46 runs: 2 to 3 s each on 4 vCPUs (AMD EPYC), summing to 1.7 min.", "Its runs, timed or not, include those on the perfect crystal, and any on an element, but not those behind its hull of competing phases."]}}